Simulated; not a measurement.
{"formula": "CaMn4Si5O15", "space_group": "P-1", "property": "magnetic ordering temperature, exchange couplings and magnons", "method": {"name": "r²SCAN+U (U = 1.7 eV on Mn) fit to collinear orders' energies, with a classical Monte Carlo", "program": "The DFT code and UppASD 6.0.2", "known_error": "On oxides and fluorides with a U it was mostly too low, and came within a quarter of the measured ordering temperature for 7 of 9 in our first test but only 1 of 11 in a second, where it gave 0.1 to 2 times the measured one, and it was far too high for a ferromagnetic iodide."}, "notes": ["These values belong to the calculated collinear order, which may well not be the real one, and another order would have others.", "The couplings are from the energies of collinear orders, with the relaxed crystal held. 23 runs were made, in cells of up to 100 atoms. The k-meshes have 12 to 18 points.", "The Curie–Weiss temperature is much rougher than an ordering temperature, and can have the wrong sign where couplings compete.", "A coupling's neighbours are the number of such pairs that an atom of its first site has, on average.", "With the same couplings, quantum spins S would have mean-field and Curie–Weiss temperatures (S + 1)/S times as large as these classical ones.", "With a U the couplings and magnons may still be too strong. Classical spins order too low, which can hide that in the temperature.", "An element's sites are numbered as they come in the structure.", "The remaining notes are on the crystal's structure and ground state.", "In our tests on oxides of divalent Mn or Ni, the gap in r²SCAN with a U was mostly too narrow, by up to 1.8 eV.", "r²SCAN+U can choose the wrong magnetic order, or give one to a crystal that really has none."], "caution": "Some of these results are doubtful; see the notes after them.", "values": {"curie_temperature_K": null, "mean_field_temperature_K": null, "curie_weiss_temperature_K": -16, "model_keeps_the_order": null, "magnon_bandwidth_meV": null, "mean_spins_with_what_they_induce_μB": {"Mn1": 5.0, "Mn2": 5.0, "Mn3": 5.0, "Mn4": 5.0}, "chief_couplings": [{"pair": "Mn1–Mn4", "distance_Å": 3.2, "neighbours": 1, "spins": "opposed", "J_meV": -3.31}, {"pair": "Mn1–Mn4", "distance_Å": 3.49, "neighbours": 1, "spins": "opposed", "J_meV": -2.75}, {"pair": "Mn1–Mn4", "distance_Å": 5.15, "neighbours": 1, "spins": "opposed", "J_meV": -0.5}, {"pair": "Mn2–Mn3", "distance_Å": 3.29, "neighbours": 1, "spins": "opposed", "J_meV": -1.56}, {"pair": "Mn2–Mn3", "distance_Å": 3.46, "neighbours": 1, "spins": "parallel", "J_meV": 1.19}, {"pair": "Mn1–Mn2", "distance_Å": 3.38, "neighbours": 1, "spins": "half opposed", "J_meV": -0.69}, {"pair": "Mn1–Mn2", "distance_Å": 5.51, "neighbours": 1, "spins": "half opposed", "J_meV": -0.33}, {"pair": "Mn2–Mn4", "distance_Å": 5.53, "neighbours": 1, "spins": "half opposed", "J_meV": -0.53}]}, "structure": {"cell": {"a": 6.721, "b": 7.724, "c": 11.846, "alpha": 105.5, "beta": 92.39, "gamma": 93.79}, "sites": [["Ca", "2i", 0.1348, 0.0464, 0.192], ["Mn", "2i", 0.299, 0.3051, 0.4781], ["Mn", "2i", 0.3126, 0.4924, 0.7708], ["Mn", "2i", 0.3752, 0.683, 0.0552], ["Mn", "2i", 0.4671, 0.8828, 0.3517], ["Si", "2i", 0.0026, 0.7794, 0.3748], ["Si", "2i", 0.1377, 0.2705, 0.9704], ["Si", "2i", 0.2087, 0.4616, 0.2389], ["Si", "2i", 0.2533, 0.7466, 0.5896], ["Si", "2i", 0.3446, 0.9268, 0.8459], ["O", "2i", 0.0165, 0.5795, 0.2794], ["O", "2i", 0.0532, 0.7431, 0.5045], ["O", "2i", 0.0816, 0.7422, 0.0879], ["O", "2i", 0.1316, 0.3177, 0.1131], ["O", "2i", 0.1577, 0.9298, 0.352], ["O", "2i", 0.1985, 0.0563, 0.9354], ["O", "2i", 0.1994, 0.8638, 0.7222], ["O", "2i", 0.2354, 0.2017, 0.6313], ["O", "2i", 0.2467, 0.3269, 0.317], ["O", "2i", 0.3071, 0.5525, 0.6003], ["O", "2i", 0.3093, 0.4007, 0.9359], ["O", "2i", 0.3861, 0.7524, 0.8893], ["O", "2i", 0.3949, 0.6005, 0.2314], ["O", "2i", 0.4409, 0.8436, 0.5407], ["O", "2i", 0.4622, 0.9545, 0.1769]], "relaxed_in": "r²SCAN+U (U = 1.7 eV on Mn)", "starting_structure": "a measured one from the Crystallography Open Database"}, "ground_state": {"method": "r²SCAN+U", "program": "dft", "energy_above_hull_meV_per_atom": 0, "magnetic_order": "ferrimagnetic"}, "notes_on_the_results": {"notes": ["They are fitted to E = −Σ J e·e over pairs of unit vectors, so a positive J favours parallel spins. There are 16 couplings, out to 5.5 Å, which take in those of longer bonds. Of the couplings, 8 are too small to tell from none, and taken as none. The fit misses the energies by 0.15 meV per spin, where those energies span 4.8 meV per spin. With only 10 of the couplings it misses by 0.27, so the others may be standing in for something else, and the results are rough.", "All of one atom's couplings add up to: Mn1 +6.56, Mn2 +2.74, Mn3 +2.74, Mn4 +6.56 meV. In such a sum each counts as positive where it favours this order. In the model, parallel spins lie 4.4 meV per spin above this order, with the structure held.", "Cooled in UppASD, the model ends in a spiral or canted state, 0.19 meV per spin below this order. That gain is 7.5% of the cooled state's energy. In that state the Mn1–Mn2 pairs at 3.38 Å that are parallel in this order have a mean cosine of −0.62, and the Mn2–Mn4 pairs at 5.53 Å that are parallel in this order have a mean cosine of −0.67. The gain is under twice what the fit misses its own energies by, so it doesn't show which state is really lower.", "In a classical Monte Carlo (UppASD) the cooled state orders at 3.8 K, against 25 K in mean field. Since that state isn't the collinear order that was calculated, neither of its temperatures is given as a value. Many other orders have almost the same energy, and the order in which the simulated sample began may only be frozen in, so the Monte Carlo's figure is an upper bound."]}, "run_times": {"this_property": ["r²SCAN+U single point, 23 runs (spin-polarised): from 18 s (50 atoms, 18 k-points) to 61 s (100 atoms, 12 k-points) on 16 vCPUs (AMD EPYC), summing to 15 min.", "UppASD, classical Heisenberg Monte Carlo temperature scan with the model's ground state (8 spins and 16 couplings per cell, supercells of some thousands of spins): 31 s on 16 vCPUs (AMD EPYC).", "Together these used 4.1 vCPU-hours."]}}